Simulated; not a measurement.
{"material": "amorphous SiO₂/largely crystalline HfO₂ with an oxide layer of 50% Ge and 50% Lu", "family": "dipole layers between amorphous silica and largely crystalline hafnia", "design": {"dopant": "Ge", "codopant": "Lu", "share": 50}, "added_cations_1e14_per_cm2": {"Ge": 3.63, "Lu": 3.63}, "method": "Learned potentials made this structure. NEP89 quenched the two films, and PET-MAD relaxed them, and then, with every mass set to 25 u, melted the middle of the stack at 5000 K, held it at 3200 K for 4.5 ps, cooled it to 1400 K in 9 ps and then to 100 K, and relaxed it. r²SCAN at 500 eV (PAW, Γ point, dipole correction) then relaxed it for up to 12 steps, towards 0.12 eV/Å. Atoms tagged 0 stayed where the potentials put them, and those tagged 2 moved as one body. The undoped stacks' and crystalline oxides' values were calculated beforehand in the DFT code, with the same PAW files. A threshold shift is the vacuum step of a blank, which is the same stack with a layer of HfO₂, less this stack's.", "check_against_measurements": "This method missed its check: for six elements, differences between mean shifts were 0.32 V off, where 0.25 was allowed and predicting no change gives 0.44. That supports a large change's direction, and not its size. The other quantities are unchecked. No measured shift was compared for Ge. No measured shift was compared for Lu.", "limits": "There is no silicon channel, gate metal or fixed charge, and the layer was put at the interface by hand. The potentials have no explicit long-range electrostatics. PET-MAD's energies favour large dipoles more than r²SCAN's do, so it probably exaggerates differences between layers. The slab's free faces can set its gap. The melt's height is fixed by an assumed volume for each oxide, which the added thickness mostly repeats.", "note": "This is one small glass. Its step scatters from glass to glass by 0.6 to 1.2 V, depending on the layer, so only the mean of many is a prediction. A state's shares are as the DFT code divides it among the atoms, and another division would give other shares.", "zero_of_the_shifts": "The blank only adds HfO₂ to HfO₂, which should shift nothing, yet its vacuum step lies 0.26 ± 0.05 V from that of the stack with no layer, for an unknown cause. So the zero of these shifts is unsure by about that much, and those from the blank were mostly more negative than the measured ones. This layer's mean shift is negative from the blank and positive from the stack with no layer, so the calculation doesn't show which way it moves a threshold.", "threshold_shift_of_all_cells_V": {"mean": -0.124, "standard_error": 0.075, "cells": 124, "mean_from_the_stack_with_no_layer": 0.142}, "r2SCAN": {"vacuum_step_hafnia_less_silica_eV": -1.983, "slab_gap_eV": 3.469, "highest_filled_state_shares": {"Si": 0.0, "O": 0.92, "Hf": 0.04, "Lu": 0.03, "Ge": 0.0}, "lowest_empty_state_shares": {"Si": 0.0, "O": 0.39, "Hf": 0.59, "Lu": 0.0, "Ge": 0.01}, "threshold_shift_V": -0.039, "largest_force_left_eV_per_angstrom": 0.111, "dopants": {"Ge": {"effective_coordination_number": 4.39, "oxygen_bond_angstrom": 1.792, "share_of_its_oxygens_on_Si": 0.18, "share_of_its_oxygens_on_Hf": 0.76}, "Lu": {"effective_coordination_number": 5.41, "oxygen_bond_angstrom": 2.258, "share_of_its_oxygens_on_Si": 0.19, "share_of_its_oxygens_on_Hf": 0.86}}, "Si_O_Si_bridges": 44, "oxygens_on_one_Si": 8, "O_O_bonds": 0}, "structure_from_the_learned_potentials": {"cell_angstrom": [10.5, 10.5, 29.0], "elements": "Si O Si O Si O Si Si O O O Si O Si O O O Si O O O O Si O Si O O O O Si O O O O O O Si Si Si Si Si O O O O O Si O O O O O O O O O Si O O O Si Si O O O Si O Si O O Si Si O O Hf Hf O O Hf O Hf O O O O Hf Hf O Hf O Hf O O Hf O O O O O Hf O Hf O O O O Hf O O O O Hf O O Hf O O Hf Hf O O Hf O Hf Hf O Hf O O O Hf O O O Hf O O O O O O Hf Hf O O O Lu O O O O O Ge Ge Lu O O O O O Ge Lu O O Ge Lu", "tags": "0101000011111101111111011001100100101110100001111000001000010100110100101212211221211221122211122111212111112212111122111222121212212212221212221111111111111111111111", "positions_angstrom": [[3.743, 9.258, 7.191], [6.078, 3.072, 10.679], [0.996, 9.025, 6.35], [4.663, 0.963, 10.484], [5.669, 6.847, 7.357], [3.729, 0.395, 7.405], [1.188, 6.043, 6.03], [9.689, 3.949, 5.799], [8.815, 8.956, 12.49], [2.146, 5.518, 11.565], [6.308, 4.783, 14.414], [8.71, 1.318, 9.264], [1.182, 7.231, 9.87], [3.02, 4.198, 11.79], [6.398, 7.084, 8.782], [1.454, 9.107, 15.918], [10.472, 2.189, 13.047], [7.775, 4.907, 13.633], [0.169, 4.898, 10.007], [8.917, 0.06, 10.279], [0.463, 3.42, 16.038], [7.96, 6.399, 13.061], [3.985, 4.706, 6.152], [9.422, 7.728, 14.707], [2.543, 9.803, 11.93], [5.349, 4.508, 5.226], [6.988, 3.467, 7.06], [8.618, 2.741, 10.091], [1.825, 1.442, 14.739], [10.188, 5.199, 8.465], [9.614, 4.097, 7.426], [8.731, 4.48, 14.87], [8.946, 6.193, 8.749], [3.477, 3.138, 6.39], [2.231, 0.863, 12.165], [4.702, 2.614, 8.472], [5.319, 10.463, 11.573], [9.212, 7.483, 13.137], [4.715, 2.506, 10.057], [4.295, 1.884, 7.087], [7.537, 3.706, 10.866], [2.595, 9.152, 6.042], [4.532, 5.652, 7.402], [8.241, 4.316, 5.094], [0.747, 9.041, 7.96], [3.377, 3.325, 10.486], [0.774, 6.118, 10.959], [8.256, 7.895, 10.339], [10.366, 6.74, 12.167], [8.18, 1.117, 6.055], [0.695, 7.567, 5.683], [9.844, 1.242, 8.065], [0.072, 10.287, 5.862], [0.232, 5.026, 5.213], [1.724, 9.53, 10.562], [2.716, 5.594, 5.627], [6.854, 4.629, 5.908], [5.634, 1.477, 6.275], [7.288, 1.22, 8.466], [5.761, 0.68, 12.931], [9.772, 1.103, 6.413], [8.162, 9.327, 11.047], [5.046, 8.304, 6.855], [3.22, 8.6, 8.584], [7.372, 5.255, 10.431], [7.689, 6.599, 9.604], [6.85, 6.189, 6.418], [1.708, 8.602, 9.23], [0.929, 5.877, 7.641], [10.278, 2.436, 5.615], [1.558, 1.882, 13.205], [7.044, 1.832, 6.97], [3.932, 6.971, 18.234], [3.004, 3.097, 21.894], [6.046, 0.892, 14.864], [1.755, 6.589, 23.48], [5.858, 4.843, 23.904], [7.29, 6.844, 19.404], [0.483, 10.311, 19.191], [0.608, 4.84, 23.906], [1.756, 3.091, 23.48], [1.943, 8.92, 19.481], [8.253, 3.09, 21.894], [7.022, 1.282, 19.773], [8.871, 3.416, 17.73], [9.667, 8.339, 22.376], [7.005, 3.091, 23.481], [4.193, 10.323, 15.445], [2.646, 2.944, 19.785], [0.611, 8.34, 23.9], [4.418, 8.343, 22.376], [5.532, 10.093, 22.09], [3.624, 2.661, 18.076], [0.232, 4.681, 17.661], [4.489, 4.595, 12.386], [0.61, 1.342, 23.903], [8.252, 6.594, 21.893], [9.497, 1.048, 20.012], [2.135, 5.103, 17.076], [3.76, 6.025, 16.411], [3.051, 4.845, 23.852], [5.348, 8.96, 16.908], [0.281, 6.588, 22.09], [0.955, 3.464, 19.063], [4.203, 8.488, 20.352], [9.744, 9.459, 17.619], [5.361, 1.685, 18.591], [6.276, 7.234, 16.803], [0.283, 3.092, 22.09], [3.002, 10.09, 21.892], [6.497, 3.613, 18.965], [9.668, 4.839, 22.377], [0.9, 6.256, 19.277], [5.227, 4.802, 16.947], [7.922, 10.014, 19.775], [4.32, 10.303, 18.333], [8.302, 1.345, 23.852], [1.754, 10.09, 23.477], [9.626, 2.499, 14.786], [4.287, 1.293, 20.345], [9.352, 6.291, 17.601], [9.668, 1.342, 22.376], [5.86, 1.341, 23.905], [7.004, 6.592, 23.479], [8.317, 2.99, 19.589], [3.052, 8.341, 23.85], [2.677, 6.889, 19.778], [3.052, 1.343, 23.845], [3.84, 4.935, 20.128], [8.299, 4.842, 23.849], [4.418, 4.843, 22.377], [9.259, 4.717, 20.221], [8.303, 8.342, 23.852], [8.252, 10.093, 21.895], [9.174, 6.647, 19.581], [5.531, 3.092, 22.092], [3.002, 6.592, 21.893], [5.86, 8.344, 23.903], [6.135, 1.711, 16.833], [0.279, 10.09, 22.09], [1.059, 0.804, 17.55], [4.42, 1.341, 22.374], [7.006, 10.092, 23.481], [5.531, 6.594, 22.089], [6.599, 9.69, 11.008], [9.545, 8.645, 20.171], [7.054, 3.689, 16.42], [1.968, 0.957, 19.942], [3.828, 7.863, 15.555], [6.89, 9.394, 18.299], [9.621, 0.573, 15.345], [2.296, 3.299, 12.91], [0.275, 10.321, 16.333], [3.371, 10.087, 19.905], [5.661, 5.7, 18.866], [4.109, 9.408, 11.786], [6.748, 9.628, 15.649], [4.641, 2.526, 14.778], [3.381, 4.761, 14.879], [7.905, 3.799, 12.447], [2.884, 9.249, 14.924], [8.314, 8.041, 16.461], [2.166, 9.027, 13.327], [7.602, 2.188, 14.847], [4.738, 4.079, 14.015], [2.61, 2.928, 16.073]]}, "structure_after_r2SCAN": {"cell_angstrom": [10.5, 10.5, 29.0], "elements": "Si O Si O Si O Si Si O O O Si O Si O O O Si O O O O Si O Si O O O O Si O O O O O O Si Si Si Si Si O O O O O Si O O O O O O O O O Si O O O Si Si O O O Si O Si O O Si Si O O Hf Hf O O Hf O Hf O O O O Hf Hf O Hf O Hf O O Hf O O O O O Hf O Hf O O O O Hf O O O O Hf O O Hf O O Hf Hf O O Hf O Hf Hf O Hf O O O Hf O O O Hf O O O O O O Hf Hf O O O Lu O O O O O Ge Ge Lu O O O O O Ge Lu O O Ge Lu", "tags": "0101000011111101111111011001100100101110100001111000001000010100110100101212211221211221122211122111212111112212111122111222121212212212221212221111111111111111111111", "positions_angstrom": [[3.743, 9.258, 7.191], [6.097, 3.069, 10.693], [0.996, 9.025, 6.35], [4.665, 0.986, 10.507], [5.669, 6.847, 7.357], [3.729, 0.395, 7.405], [1.188, 6.043, 6.03], [9.689, 3.949, 5.799], [8.847, 8.982, 12.474], [2.172, 5.575, 11.548], [6.338, 4.887, 14.426], [8.71, 1.324, 9.262], [1.161, 7.273, 9.876], [3.084, 4.284, 11.775], [6.398, 7.084, 8.782], [1.446, 9.242, 15.991], [10.534, 2.362, 13.086], [7.792, 4.967, 13.629], [0.178, 4.922, 10.014], [8.901, 0.062, 10.269], [0.461, 3.502, 16.089], [7.973, 6.444, 13.023], [3.985, 4.706, 6.152], [9.384, 7.77, 14.712], [2.525, 9.891, 11.959], [5.349, 4.508, 5.226], [6.988, 3.467, 7.06], [8.629, 2.741, 10.104], [1.896, 1.565, 14.754], [10.188, 5.199, 8.465], [9.614, 4.097, 7.426], [8.756, 4.569, 14.872], [8.946, 6.193, 8.749], [3.477, 3.138, 6.39], [2.195, 0.954, 12.156], [4.702, 2.614, 8.472], [5.321, 10.511, 11.622], [9.228, 7.519, 13.132], [4.732, 2.523, 10.059], [4.295, 1.884, 7.087], [7.55, 3.716, 10.875], [2.595, 9.152, 6.042], [4.532, 5.652, 7.402], [8.241, 4.316, 5.094], [0.747, 9.041, 7.96], [3.424, 3.387, 10.488], [0.782, 6.149, 10.957], [8.235, 7.907, 10.34], [10.392, 6.763, 12.187], [8.18, 1.117, 6.055], [0.695, 7.567, 5.683], [9.844, 1.242, 8.065], [0.072, 10.287, 5.862], [0.232, 5.026, 5.213], [1.759, 9.569, 10.569], [2.716, 5.594, 5.627], [6.854, 4.629, 5.908], [5.634, 1.477, 6.275], [7.288, 1.22, 8.466], [5.778, 0.765, 12.959], [9.772, 1.103, 6.413], [8.153, 9.338, 11.05], [5.046, 8.304, 6.855], [3.22, 8.6, 8.584], [7.376, 5.256, 10.428], [7.69, 6.602, 9.604], [6.85, 6.189, 6.418], [1.714, 8.633, 9.239], [0.929, 5.877, 7.641], [10.278, 2.436, 5.615], [1.609, 2.0, 13.225], [7.044, 1.832, 6.97], [3.86, 7.075, 18.291], [2.873, 3.262, 21.96], [6.039, 1.023, 14.887], [1.624, 6.754, 23.547], [5.727, 5.009, 23.97], [7.261, 7.007, 19.398], [0.38, 10.464, 19.261], [0.477, 5.005, 23.973], [1.624, 3.256, 23.546], [1.832, 9.066, 19.561], [8.122, 3.256, 21.961], [6.944, 1.451, 19.853], [8.82, 3.562, 17.793], [9.536, 8.504, 22.442], [6.874, 3.257, 23.547], [4.168, 10.476, 15.484], [2.584, 3.106, 19.836], [0.48, 8.505, 23.967], [4.286, 8.508, 22.442], [5.401, 10.258, 22.157], [3.581, 2.83, 18.142], [0.211, 4.814, 17.666], [4.541, 4.725, 12.372], [0.479, 1.507, 23.97], [8.121, 6.76, 21.96], [9.404, 1.216, 20.069], [2.11, 5.226, 17.066], [3.737, 6.182, 16.434], [2.92, 5.01, 23.919], [5.293, 9.145, 16.948], [0.15, 6.753, 22.157], [0.905, 3.652, 19.125], [4.098, 8.659, 20.414], [9.68, 9.567, 17.657], [5.298, 1.8, 18.645], [6.204, 7.411, 16.855], [0.152, 3.257, 22.156], [2.87, 10.256, 21.959], [6.428, 3.75, 19.007], [9.537, 5.005, 22.444], [0.84, 6.421, 19.307], [5.216, 4.962, 16.976], [7.818, 10.174, 19.85], [4.187, 10.448, 18.376], [8.171, 1.51, 23.918], [1.623, 10.255, 23.544], [9.648, 2.606, 14.813], [4.197, 1.447, 20.402], [9.312, 6.416, 17.616], [9.537, 1.507, 22.443], [5.728, 1.507, 23.972], [6.872, 6.757, 23.546], [8.246, 3.157, 19.652], [2.921, 8.507, 23.917], [2.609, 7.046, 19.83], [2.921, 1.508, 23.912], [3.776, 5.088, 20.209], [8.168, 5.008, 23.915], [4.286, 5.008, 22.443], [9.162, 4.891, 20.289], [8.172, 8.507, 23.919], [8.121, 10.258, 21.961], [9.147, 6.804, 19.596], [5.4, 3.257, 22.158], [2.871, 6.757, 21.96], [5.729, 8.51, 23.969], [6.052, 1.828, 16.88], [0.148, 10.256, 22.157], [0.975, 0.936, 17.62], [4.289, 1.507, 22.441], [6.875, 10.257, 23.548], [5.4, 6.759, 22.155], [6.59, 9.705, 11.075], [9.448, 8.813, 20.231], [7.019, 3.786, 16.461], [1.867, 1.117, 19.996], [3.788, 8.019, 15.592], [6.749, 9.625, 18.382], [9.66, 0.674, 15.338], [2.415, 3.381, 12.931], [0.239, 10.42, 16.404], [3.252, 10.248, 19.953], [5.615, 5.843, 18.909], [4.094, 9.489, 11.883], [6.734, 9.776, 15.707], [4.676, 2.685, 14.797], [3.415, 4.937, 14.882], [7.908, 3.831, 12.465], [2.849, 9.41, 14.963], [8.254, 8.146, 16.46], [2.118, 9.162, 13.378], [7.615, 2.276, 14.92], [4.751, 4.231, 14.013], [2.645, 3.082, 16.094]]}, "run_times": ["melt and quench of 2 cells with the learned potential PET-MAD, 64 runs (166 atoms): 2,081 to 5,269 s each on 4 vCPUs (AMD EPYC, Intel Xeon).", "r²SCAN relaxation, 128 runs (166 atoms): 111 to 739 s each on 16 vCPUs (AMD EPYC, Intel Xeon).", "HSE06 single point, 4 runs (166 atoms): 415 to 2,049 s each on 16 vCPUs (AMD EPYC, Intel Xeon)."]}